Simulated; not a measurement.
{"formula": "C6H12CuN6O10", "space_group": "P-1", "property": "band gap", "method": {"name": "HSE06, without phonons or spin–orbit coupling", "program": "dft", "known_error": "In our tests on nine magnetic oxides of copper, HSE06's gap was always wider than the measured one, by 1.4 eV on average."}, "notes": ["The least direct gap is taken within one spin.", "Excitations within a partly filled d shell can absorb light far below this gap.", "Coordinates of k are in the reciprocal axes of the conventional cell.", "The remaining notes are on the crystal's structure and ground state.", "r²SCAN+rVV10 can choose the wrong magnetic order, or give one to a crystal that really has none."], "caution": "The crystal's structure or ground state is in some doubt; see the notes after the results.", "values": {"band_gap_eV": 4.07, "gap_type": "indirect, but nearly direct", "valence_top_at": "zone-boundary point k = (0.5, 0.5, 0.5)", "conduction_bottom_at": "Γ", "least_direct_gap_eV": 4.09, "least_direct_gap_at": "zone-boundary point k = (0, 0.5, −0.5)", "sizes_of_the_largest_moments_within_atomic_spheres_μB": {"Cu": 0.78}}, "structure": {"cell": {"a": 6.752, "b": 6.949, "c": 7.415, "alpha": 89.65, "beta": 69.62, "gamma": 73.5}, "sites": [["Cu", "1a", 0, 0, 0], ["C", "2i", 0.0575, 0.655, 0.2066], ["C", "2i", 0.1259, 0.7723, 0.3319], ["C", "2i", 0.2839, 0.8805, 0.2139], ["O", "2i", 0.0379, 0.2561, 0.9028], ["O", "2i", 0.2428, 0.9853, 0.0838], ["O", "2i", 0.2538, 0.8229, 0.696], ["O", "2i", 0.3943, 0.3308, 0.4504], ["O", "2i", 0.4278, 0.5875, 0.8298], ["N", "2i", 0.0897, 0.4616, 0.2241], ["N", "2i", 0.428, 0.6915, 0.6945], ["N", "2i", 0.4614, 0.8709, 0.252], ["H", "2i", 0.0275, 0.1121, 0.5811], ["H", "2i", 0.0524, 0.3775, 0.1358], ["H", "2i", 0.1816, 0.3947, 0.3034], ["H", "2i", 0.194, 0.6777, 0.4263], ["H", "2i", 0.4285, 0.065, 0.8369], ["H", "2i", 0.5014, 0.7905, 0.3568]], "relaxed_in": "r²SCAN+rVV10", "starting_structure": "a measured one from the Crystallography Open Database"}, "ground_state": {"method": "r²SCAN+rVV10", "program": "dft", "energy_above_hull_meV_per_atom": 312, "band_gap_eV": 1.48, "magnetic_order": "ferromagnetic", "kind_of_order_is_decided_in_this_method": false}, "notes_on_the_results": {"notes": ["Both edges belong to the minority spin.", "The remaining notes are on the crystal's structure and ground state.", "The magnetic order is undecided, since the lowest states are too close to rank with confidence."]}, "run_times": {"this_property": ["HSE06 single point with band energies (35 atoms, 3×3×3 k-mesh, bands at 8 k-points, spin-polarised): 83 s on 16 vCPUs (Intel Xeon)."]}}